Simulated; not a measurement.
{"formula": "BaO", "space_group": "P6_3/m", "property": "refractive index and optical absorption", "method": {"name": "r²SCAN+rVV10 by independent particles, moved to HSE06's gap, without excitons, local fields, phonons or spin–orbit coupling", "program": "dft", "known_error": "In our tests on 54 crystals with direct gaps over 1.2 eV, it missed the refractive index measured below the gap by 3% on average, while Abbe numbers were about a quarter too high, and absorption near the edge was often only half the measured."}, "notes": ["The onsets share the error of HSE06's gap. In our tests on 150 semiconductors to which it gave 1 to 4 eV, HSE06 missed the measured gap by 0.3 eV on average, and was up to about 1 eV too narrow in ionic ones.", "The remaining notes are on the crystal's structure and ground state.", "The gap in r²SCAN+rVV10 is typically 20 to 30% too narrow, by our tests."], "values": {"refractive_index_at_long_wavelengths": 1.72, "electronic_permittivity": 2.95, "refractive_index_at_589_nm": 1.76, "birefringence_at_long_wavelengths": 0.004, "birefringence_at_589_nm": 0.002, "abbe_number": null, "onset_of_direct_absorption_at_1_per_μm_eV": 3.55, "onset_above_band_gap_eV": 1.11, "onset_of_direct_absorption_at_10_per_μm_eV": 4.16, "direct_absorption_at_589_nm_per_μm": 0, "efficiency_of_an_ideal_solar_cell_0.5_μm_thick_by_direct_absorption_percent": 1.1}, "measured": ["Measured on BaO (Fm-3m): electronic permittivity 3.9 (from n squared).", "Measured on BaO (Fm-3m): electronic permittivity 3.9 (square of refractive index).", "Measured on BaO (Fm-3m): electronic permittivity 4 (square of refractive index).", "Measured on BaO (rock-salt, Fm-3m): refractive index 1.98 (at 589 nm).", "Measured on BaO (Fm-3m): refractive index 1.98 (at 589 nm, made by fusion)."], "structure": {"cell": {"a": 9.959, "c": 4.404}, "sites": [["Ba", "6h", 0.0792, 0.4036, 0.25], ["O", "6h", 0.0738, 0.6576, 0.25]], "relaxed_in": "r²SCAN+rVV10", "starting_structure": "a calculated one from the Alexandria database"}, "ground_state": {"method": "r²SCAN+rVV10", "program": "dft", "energy_above_hull_meV_per_atom": 211, "magnetic_order": "none"}, "notes_on_the_results": {"notes": ["Every transition is moved up by 1.12 eV, which makes the least direct gap 2.62 eV, as in HSE06. The band gap in HSE06 is 2.43 eV, and without phonons nothing is absorbed between the two.", "The transition across r²SCAN+rVV10's least direct gap, at Γ, is forbidden or nearly so: its Kane energy 2|p|²/m is under 0.01 eV. The first transition at that point whose mean Kane energy is 1 eV or more lies 2.55 eV higher.", "Direct absorption that is under 1 per μm, but can still matter in a thick piece, begins at the least direct gap of 2.62 eV.", "Some polarisation reaches 1 per μm at 3.53 eV, and at 3.86 eV all of them do, a spread of 0.33 eV. By axis, it is first reached at 3.53 eV across c and 3.86 eV along c.", "Up to 10 eV, the mean ε₂, smoothed by 0.1 eV, has peaks of 0.94 at 4.3 eV, 2.7 at 5.6 eV, 2.3 at 6.5 eV and 2.5 at 8.0 eV.", "The mean index rises by 0.0372 from 656 to 486 nm, for an Abbe number of 20.5, which doesn't count, since the crystal absorbs at or near those wavelengths.", "Sunlight (AM1.5G) offers 7.1 mA/cm² above the band gap of 2.43 eV, of which a film 500 nm thick on a mirror, with no reflection at its front, absorbs 0.6 by direct transitions. With only the radiative loss of a perfect absorber with that gap, a film's efficiency would be 1.1%.", "The remaining notes are on the crystal's structure and ground state.", "The crystal lies 211 meV per atom above another structure of this formula, a measured one (COD 9008599) in space group Fm-3m."]}, "run_times": {"this_property": ["HSE06 single point with band energies (12 atoms, 54 k-points, bands at 3 k-points): 20 s on 16 vCPUs (AMD EPYC).", "r²SCAN+rVV10 single point with independent-particle optics (12 atoms, 63 k-points, 144 bands, k·p interpolation between the k-points): 43 s on 4 vCPUs (AMD EPYC).", "r²SCAN+rVV10 single point with independent-particle optics (12 atoms, 63 k-points, 1 k-point for the optics, 50 empty bands): 22 s on 4 vCPUs (AMD EPYC).", "Together these used 9.7 vCPU-minutes."]}}